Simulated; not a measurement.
{"material": "amorphous Ge₂₃Se₄₆S₃₁", "nominal_atomic_percent": {"Ge": 23.0, "S": 31.0, "Se": 46.0}, "how_its_cells_were_made": "A learned potential (a NEP) cooled 6 melts of about 100 atoms (starting temperature 1200 K) at 0.7 K/ps, under 0.3 GPa, and another, PET-MAD, annealed them. VASP, in r²SCAN+rVV10 without spin, then relaxed each glass's atoms and volume at 0 K. The melts were cooled under a load, which was chosen to bring six trial glasses near their measured densities. So fast a quench leaves more disorder than a real glass has, and the composition may really crystallise or unmix.", "cell": "Number 3 of 6. One cell's values scatter about the glass's.", "atoms_in_the_cell": {"Ge": 23, "S": 31, "Se": 46}, "structure": {"method": "A learned potential's quench, last relaxed in r²SCAN+rVV10 by our DFT code.", "cubic_cell_side_angstrom": 14.379, "positions_angstrom": {"Ge": [[9.54, 0.58, 4.7], [1.93, 0.55, 8.12], [0.9, 1.4, 11.23], [3.84, 3.48, 3.54], [11.86, 5.26, 8.45], [13.98, 7.32, 3.48], [5.45, 3.8, 0.51], [5.75, 11.0, 5.61], [0.97, 4.93, 2.26], [8.0, 8.73, 0.32], [6.01, 4.92, 11.35], [9.04, 12.12, 14.24], [6.24, 11.7, 2.13], [7.92, 5.74, 13.92], [2.58, 9.62, 9.84], [2.99, 11.9, 3.73], [3.99, 2.15, 10.21], [11.1, 14.16, 1.83], [11.7, 7.76, 6.23], [14.19, 3.14, 13.94], [8.75, 3.11, 6.1], [5.24, 10.48, 8.9], [12.52, 13.15, 4.96]], "S": [[2.07, 3.19, 10.59], [7.68, 0.82, 10.79], [3.81, 8.99, 8.08], [4.67, 1.73, 0.84], [2.18, 7.83, 11.18], [3.78, 10.2, 4.91], [8.19, 4.99, 11.81], [11.25, 5.59, 6.33], [4.07, 1.12, 8.24], [6.73, 8.99, 5.81], [5.62, 12.17, 7.5], [13.01, 14.32, 6.82], [1.33, 13.96, 10.08], [8.76, 10.17, 13.17], [4.08, 11.09, 10.7], [9.2, 0.75, 2.5], [5.58, 3.57, 9.63], [9.96, 13.39, 12.63], [7.66, 3.85, 0.69], [13.27, 5.23, 3.06], [3.94, 3.89, 5.76], [4.53, 4.58, 13.0], [8.72, 12.73, 8.3], [1.08, 4.89, 0.04], [4.69, 5.8, 5.86], [1.7, 3.0, 3.12], [7.91, 4.84, 4.93], [4.45, 0.89, 11.98], [4.02, 11.93, 1.73], [13.3, 3.88, 12.01], [7.65, 1.16, 5.74]], "Se": [[6.2, 7.38, 13.96], [13.48, 10.24, 10.78], [12.4, 2.88, 1.09], [10.37, 13.92, 9.06], [10.2, 12.72, 5.16], [0.62, 10.62, 8.98], [6.73, 12.65, 4.24], [13.01, 2.0, 10.89], [1.07, 1.14, 13.59], [3.09, 13.95, 4.94], [8.74, 9.35, 6.65], [14.17, 5.41, 8.99], [11.59, 8.75, 8.42], [1.87, 7.04, 2.85], [0.83, 9.56, 14.01], [9.66, 7.01, 0.5], [7.44, 9.65, 2.43], [10.29, 8.98, 4.78], [5.46, 6.96, 10.28], [10.88, 3.17, 9.02], [13.19, 8.42, 0.08], [8.83, 0.94, 12.65], [0.78, 11.21, 3.05], [0.42, 2.21, 7.13], [10.72, 6.97, 9.68], [3.21, 6.32, 9.96], [7.38, 9.56, 9.47], [8.68, 3.71, 8.41], [1.02, 4.48, 7.21], [12.66, 8.93, 2.3], [14.03, 7.87, 5.77], [5.93, 13.89, 11.07], [13.02, 0.22, 3.17], [1.98, 12.94, 6.82], [13.77, 11.1, 4.93], [0.41, 11.83, 13.94], [11.62, 0.98, 14.23], [10.87, 2.46, 5.28], [10.74, 11.84, 1.48], [12.42, 12.93, 8.42], [5.19, 1.58, 2.99], [6.75, 5.66, 6.64], [8.21, 11.62, 10.2], [4.64, 5.26, 2.23], [13.23, 12.08, 12.12], [6.94, 13.1, 0.38]]}}, "density": {"method": "The volume that VASP's r²SCAN+rVV10 gave after the learned potential's quench.", "known_error": "It was about 4% under the measured density in 32 chalcogenide glasses and films.", "g_per_cm3": 3.52}, "thermal_conductivity": {"method": "Calculated by the harmonic theory of Allen and Feldman, in r²SCAN+rVV10 without spin, by our plane-wave PAW DFT code. That relaxed the cell's atoms again at its volume, to 0.003 eV/Å, and found its force constants by perturbation theory, at 300 eV and Γ. They were interpolated to 4×4×4 wavevectors, with the long-ranged forces of the Born charges. A mode's diffusivity sums its couplings to the others by the heat flux, and we gave that sum's delta function a Gaussian's standard deviation of 0.49 meV, which is four spacings of the lower half of the modes. The modes have Bose–Einstein statistics, and the structure is frozen at every temperature. Anharmonicity, the long free paths of sound waves, any electrons' heat and a film's interfaces are left out.", "known_error": "It usually reads low, and it failed its check on changes. For about 35 chalcogenide glasses and films at room temperature, it gave a median of about 0.75 of the measured value, and 0.6 to 1.15 for eight in ten. Most bulk selenides read about 0.7, as did Ge₂Sb₂Te₅, the best-measured film, while one laboratory's films and two Te-rich glasses mostly read high. It followed the changes among bulk Ge–Ga–Se glasses, but among like tellurides it did worse than assuming none. Other temperatures are unchecked, and many such glasses soften or crystallise below 600 K.", "at_300_k_w_per_m_k": 0.144, "along_x_y_and_z_at_300_k_w_per_m_k": [0.16, 0.131, 0.142], "by_temperature_w_per_m_k": {"100 K": 0.126, "150 K": 0.135, "200 K": 0.14, "250 K": 0.142, "300 K": 0.144, "400 K": 0.145, "500 K": 0.146, "600 K": 0.147}}, "dielectric_response": {"method": "Perturbation theory in r²SCAN+rVV10 by our DFT code, on one shifted k-point, with the ions' part from the harmonic modes at Γ. One soft mode can dominate that part in a cell.", "known_error": "These weren't checked against measurements, and defect levels in a quenched cell's gap can inflate them. In 99 chalcogenide cells the electronic constant was a median 6% above that of a method in VASP, and the static one 9%.", "electronic_dielectric_constant": 5.48, "static_dielectric_constant": 6.97, "mean_born_charges_e": {"Ge": 2.48, "S": -1.18, "Se": -0.45}}, "run_times": ["r²SCAN+rVV10 relaxation, perturbation theory with a field and Allen–Feldman sums in our DFT code (100 atoms): 879 s on 16 vCPUs (AMD EPYC)."]}